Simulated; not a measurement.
{"formula": "BaMnP2O7", "space_group": "P2_1/c", "property": "surface energy and band edges", "of": {"face": "(0 1 1)", "termination": "Ba, with O at 0.52 Å, Mn at 0.92 Å and O at 1.21 Å beneath it as cut"}, "method": {"name": "r²SCAN+U (U = 1.7 eV on Mn) on a slab, with HSE06 for the band edges that are marked so", "program": "dft", "known_error": "Magnets with a gap are untested, and on ten faces of other crystals ionisation energies were on average 0.8 eV too low in r²SCAN and 0.4 eV off in HSE06, and up to 1.7 and 1.1 too low. No slab in those tests had a U."}, "notes": ["The slab was started in the crystal's magnetic order, and no other was tried at the face.", "The band edges are the crystal's own, and leave out the face's states in the gap.", "The moments are sizes, for each element's outermost atoms, however deep those lie. Each is within a sphere whose radius is about 0.4 of its atom's shortest bond, so a change in that bond at the face changes the value by that alone.", "The cut isn't flat, but goes round some atoms.", "The cut breaks 13.9 Ba–O (2.67 to 3.24 Å) and 6.9 Mn–O (2.16 to 2.21 Å) bonds per nm², for the two new faces together.", "With a U, the d or f electrons at a face may have several states, and no other was sought.", "The slab is bare and stoichiometric. A learned potential (PET-OMat) chose its cut and starting positions, from which r²SCAN+U relaxed it, with its middle held. A reconstruction may have been missed.", "The remaining notes are on the crystal's structure and ground state.", "In our tests on oxides of divalent Mn or Ni, the gap in r²SCAN with a U was mostly too narrow, by up to 1.8 eV.", "r²SCAN+U can choose the wrong magnetic order, or give one to a crystal that really has none."], "caution": "Some of these results are doubtful; see the notes after them.", "values": {"surface_energy_J_per_m2": 0.73, "ionisation_energy_eV": 5.02, "electron_affinity_eV": 0.61, "ionisation_energy_hse06_eV": 5.73, "electron_affinity_hse06_eV": 0.28, "gap_at_face_eV": 3.71, "filled_surface_states_above_valence_top_eV": 0.18, "empty_surface_states_below_conduction_bottom_eV": 0.52, "tensile_surface_stress_averaged_over_directions_N_per_m": 0.1, "outer_atoms_move_out_from_slab_middle_A": {"Ba": -0.43}, "moment_within_spheres_of_topmost_atoms_μB": {"Mn": 3.96}, "their_moment_within_spheres_in_the_crystal_μB": {"Mn": 4.18}}, "structure": {"cell": {"a": 5.579, "b": 8.593, "c": 14.042, "beta": 112.97}, "sites": [["Ba", "4e", 0.0594, 0.1417, 0.2799], ["Mn", "4e", 0.4268, 0.1583, 0.6081], ["P", "4e", 0.2054, 0.693, 0.0184], ["P", "4e", 0.4138, 0.55, 0.6624], ["O", "4e", 0.0624, 0.1675, 0.4795], ["O", "4e", 0.2116, 0.6789, 0.9111], ["O", "4e", 0.2838, 0.6276, 0.5494], ["O", "4e", 0.2967, 0.0816, 0.796], ["O", "4e", 0.2898, 0.6254, 0.7312], ["O", "4e", 0.3431, 0.1211, 0.1479], ["O", "4e", 0.4132, 0.5925, 0.0985]], "relaxed_in": "r²SCAN+U (U = 1.7 eV on Mn)", "starting_structure": "a calculated one from the Materials Project", "slab": {"atoms": 264, "thickness_A": 21.5, "surface_cell": {"a": 11.16, "b": 16.46, "gamma": 70.6}}}, "ground_state": {"method": "r²SCAN+U", "program": "dft", "energy_above_hull_meV_per_atom": 0, "magnetic_order": "antiferromagnetic"}, "notes_on_the_results": {"notes": ["Relaxing moves O atoms by up to 1.5 Å, so the values are of a face that has rearranged, and may no longer end as it was cut.", "The lowest of the face's empty states lies only 1.13 eV under the vacuum level, and so may reach well outside the face."]}, "run_times": {"this_property": ["The learned potential PET-OMat, first guess at the structure, which DFT may not use (88 atoms): 17 s on 4 vCPUs (AMD EPYC).", "The learned potential PET-OMat, screening and relaxations of candidate slabs, 7 runs: from 8 s (at most 96 atoms) to 25 min (at most 200 atoms, 8 faces) on 16 vCPUs, summing to 53 min.", "r²SCAN+U relaxation in a fixed cell, 6 runs (spin-polarised, cell with vacuum): from 90 s (88 atoms, 4 k-points, 7 steps) to 7.3 min (264 atoms, 2 k-points, 8 steps) on 16 vCPUs (AMD EPYC), summing to 34 min.", "r²SCAN+U relaxation in a fixed cell, 2 runs (264 atoms, 4 k-points, spin-polarised, cell with vacuum): 7.6 min (10 steps) and 9.2 min (9 steps) on 32 vCPUs (AMD EPYC).", "r²SCAN+U single point, 14 runs (spin-polarised): from 39 s (88 atoms, 12 k-points) to 7.1 min (264 atoms, 4 k-points, cell with vacuum) on 16 vCPUs (AMD EPYC), summing to 42 min.", "r²SCAN+U single point with band energies, 5 runs (spin-polarised): from 31 s (88 atoms, 9 k-points, bands at 1 k-point) to 31 min (264 atoms, 4 k-points, bands at 14 k-points, cell with vacuum) on 16 vCPUs (AMD EPYC), summing to 83 min.", "HSE06 single point with band energies (88 atoms, 4 k-points, bands at 1 k-point, spin-polarised): 87 s on 32 vCPUs (AMD EPYC).", "HSE06 single point, 3 runs (spin-polarised, cell with vacuum): from 5.7 min (88 atoms, 4 k-points) to 15 min (176 atoms, 2 k-points) on 16 vCPUs (AMD EPYC), summing to 31 min.", "Together these used 75 vCPU-hours.", "These runs were for 4 cuts of its faces together."]}}